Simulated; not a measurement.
{"formula": "TbTe3", "space_group": "Cmcm", "property": "orbital make-up of the electronic states", "method": {"name": "r²SCAN+rVV10, with Löwdin's projections of the states", "program": "our DFT code", "known_error": "In our tests on 61 crystals, our DFT code and VASP agreed within 0.05 eV on a centre and 1 point on a share nine times in ten, but another choice of orbitals often changes a share by 10 to 60% of itself, and typically moves a centre by 0.1 eV, or by 0.3 for an early metal's d and 0.7 for a metal's p."}, "notes": ["Our DFT code projects the states on free atoms' orbitals, made orthogonal by Löwdin's method, and our own script averages over energy, so counts and shares are approximate.", "A shell's centre is the mean energy of the middle 80% of its filled states, over all its element's atoms, and its marks are the means around their 10% and 90% points. Its count includes its share of the bonds, so a formally empty shell has one too.", "Energies are from the Fermi level, and states are counted down to −17 eV. A shell may have gaps between its marks, so its centre is a mean and needn't be a level. Weight in a distant band can pull a mark far out, and the centre too.", "Densities of states are of both spins, and are converged to about 5%, except beside narrow peaks and in dips. Those at the Fermi level are averaged over about 0.1 eV, so beside a steep edge they take in its tail.", "The rest of the states lies in shells that aren't named, such as most elements' outer s, or in no orbital, as between the atoms. Most metals' empty p shells aren't projected on, so their neighbours' counts and shares take in part of that weight.", "The d shell of Tb is wide enough to take in part of the neighbours' states, so its weight in the filled states and at the Fermi level can be too high.", "These states are calculated without spin–orbit coupling, which would split Te 5p.", "The remaining notes are on the crystal's structure and ground state.", "Tb is calculated as trivalent, with its 4f electrons held in the core, so their moment and levels are left out. Its PAW file is pslibrary's, regenerated with an added f projector that was set by agreement with VASP.", "The ground state's values with spin–orbit coupling are our DFT code's without it, plus the changes that VASP finds in r²SCAN, since our DFT code can't add it with our PAW files that hold 4f electrons in the core."], "values": {"filled_shells": {"Tb 5d": {"electrons_per_atom": 2.1, "centre_eV": null, "lower_mark_eV": null, "upper_mark_eV": -1.0}, "Te 5s": {"electrons_per_atom": 1.8, "centre_eV": -11.16, "lower_mark_eV": -13.1, "upper_mark_eV": -7.2}, "Te 5p": {"electrons_per_atom": 4.2, "centre_eV": -2.79, "lower_mark_eV": -5.7, "upper_mark_eV": -0.8}}, "states_at_the_fermi_level_per_eV_per_atom": 0.2, "mean_states_per_eV_per_atom_in_ranges_from_the_fermi_level": {"−1.5 to 0 eV": 0.63, "−0.3 to 0 eV": 0.27, "0 to 0.3 eV": 0.19, "0 to 1.5 eV": 0.18}, "shares_at_the_fermi_level_percent": {"Te 5p": 86, "Te 5s": 6, "Tb 5d": 4, "the rest": 3}, "states_at_the_fermi_level_per_eV_per_atom_of_its_element": {"Tb 5d": 0.037, "Te 5s": 0.017, "Te 5p": 0.23}}, "structure": {"cell": {"a": 4.275, "b": 25.722, "c": 4.359}, "sites": [["Tb", "4c", 0, 0.17, 0.25], ["Te", "4c", 0, 0.2942, 0.25], ["Te", "4c", 0, 0.5727, 0.25], ["Te", "4c", 0, 0.9271, 0.25]], "relaxed_in": "r²SCAN+rVV10", "starting_structure": "a calculated one from the Materials Project"}, "ground_state": {"method": "r²SCAN+rVV10", "program": "our DFT code", "energy_above_hull_meV_per_atom": 0, "magnetic_order_without_4f_moments": "none"}, "notes_on_the_results": {"notes": ["Part of Tb 5d lies far down, among the s bands, which pull its lower mark down to −9.6 eV, and can pull its centre too, which comes out at −2.90 eV, so neither is given as a value.", "Within 1.5 eV of the Fermi level the density of states, per eV and atom and averaged over about 0.1 eV, is highest (1.20) at the lower end of that range. Within 1.5 eV of the Fermi level it is lowest (0.18) at +0.75 eV."]}, "run_times": {"this_property": ["Our DFT code, r²SCAN+rVV10 single point with density of states (8 atoms, 648 k-points, 3,840-point k-mesh for the density of states): 61 s on 16 vCPUs (AMD EPYC)."]}}